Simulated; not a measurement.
{"formula": "La6Si2PBr3", "space_group": "C2/m", "property": "relaxed structure and formation energy", "method": {"name": "r²SCAN+rVV10", "program": "dft"}, "notes": ["A learned potential took the relaxation's first steps, and DFT finished it. No distortion of lower symmetry was looked for, except any that an order of spins or orbitals brings, so the crystal may be unstable against one.", "The hull is built from a list of measured and predicted phases of these elements, in the same method. Most of those were relaxed by a learned potential and then loosely by DFT, which in a few left the potential's cell as it was.", "The states at the Fermi level are averaged over about 0.1 eV.", "A label such as La1 counts that element's sites, in the structure's order.", "Our list of phases has no other structure of this formula, so none was compared."], "values": {"formation_energy_eV_per_atom": -1.506, "energy_above_hull_meV_per_atom": 0, "cohesive_energy_eV_per_atom": 5.09, "band_gap_eV": 0.0, "states_at_fermi_level_per_eV_per_atom": 0.47, "unenhanced_sommerfeld_coefficient_mJ_per_K2_per_mol_of_atoms": 1.11, "density_g_per_cm3": 5.41, "volume_Å3_per_atom": 29.67, "magnetic_order": "none", "dimensions_of_bonding": 3, "is_polar": false, "nearest_neighbours_Å": {"La–P": 2.93, "La–Si": 2.96, "La–Br": 3.25}, "neighbours": {"La1": "1 P at 2.94 Å, 2 Si at 2.96 Å, 3 Br (2 at 3.26 and 1 at 3.27 Å) and 3 La (2 at 4.01 and 1 at 4.05 Å)", "La2": "1 P at 2.93 Å, 2 Si at 2.96 Å, 3 Br (2 at 3.25 and 1 at 3.26 Å) and 3 La (2 at 4.01 and 1 at 4.05 Å)", "Si": "6 La at 2.96 Å [octahedron, angles 85 to 94°]", "P": "6 La (4 at 2.93 and 2 at 2.94 Å) [PLa₆ octahedron, angles 86 to 94°]", "Br1": "6 La (4 at 3.25 and 2 at 3.27 Å) [BrLa₆ octahedron, angles 83 to 97°]", "Br2": "6 La (2 at 3.25 and 4 at 3.26 Å) [BrLa₆ octahedron, angles 82 to 97°]"}, "lowest_mixture_of_other_formulas": [{"formula": "La8Si3PBr4", "space_group": "R-3m", "share_of_atoms": 0.667, "formation_energy_eV_per_atom": -1.463, "structure_is_from": "Alexandria"}, {"formula": "La4SiPBr2", "space_group": "P2/m", "share_of_atoms": 0.333, "formation_energy_eV_per_atom": -1.59, "structure_is_from": "Alexandria"}], "energy_above_that_mixture_meV_per_atom": -1}, "structure": {"cell": {"a": 7.48, "b": 12.957, "c": 7.758, "beta": 108.76}, "sites": [["La", "4i", 0.2588, 0, 0.7848], ["La", "8j", 0.2369, 0.1655, 0.2148], ["Si", "4g", 0, 0.3335, 0], ["P", "2a", 0, 0, 0], ["Br", "2d", 0, 0.5, 0.5], ["Br", "4h", 0, 0.1684, 0.5]], "relaxed_in": "r²SCAN+rVV10", "before_relaxation": {"source": "a calculated one from the Alexandria database", "space_group": "C2/m", "cell": {"a": 7.491, "b": 12.978, "c": 7.849, "beta": 108.55}, "sites": [["La", "4i", 0.2595, 0, 0.7879], ["La", "8j", 0.2356, 0.1652, 0.2119], ["Si", "4g", 0, 0.3335, 0], ["P", "2a", 0, 0, 0], ["Br", "2d", 0, 0.5, 0.5], ["Br", "4h", 0, 0.1685, 0.5]]}}, "notes_on_the_results": {"notes": ["Through its 1 P and 3 Br, each La shares edges with 5 La, and corners with 10 La (La–P/Br–La 83 to 180°). That count leaves out Si.", "The formation energy is relative to double hcp La, diamond Si, black P (measured enthalpies usually start from red P or else from white P, which lies higher) and solid Br₂.", "The relaxed crystal is itself among the listed phases, one from Alexandria.", "No lower state came from starting with parallel spins."], "on_the_method": {"known_error": "On compounds with a large volume per atom in our tests, it missed measured formation enthalpies by 0.06 eV per atom and volumes by 1.7% on average. Its competing phases and elements may have used any of our builds. Put on one zero, their energies agreed within 0.13 meV per atom in nine of ten, but about one magnetic run in fifty ended in another state."}}, "run_times": {"relaxation_and_ground_state": ["The learned potential PET-MAD, first guess at the structure, which DFT may not use (12 atoms): 19 s on 4 vCPUs (AMD EPYC).", "r²SCAN+rVV10 single point (12 atoms, 3×3×3 k-mesh, spin-polarised): 28 s on 4 vCPUs (Intel Xeon).", "r²SCAN+rVV10 single point, 4 runs (12 atoms): from 11 s (100 k-points, light settings) to 25 s (294 k-points) on 16 vCPUs (Intel Xeon), summing to 70 s.", "r²SCAN+rVV10 relaxation (12 atoms, 5×5×5 k-mesh, 4 steps): 16 s on 16 vCPUs (Intel Xeon).", "r²SCAN+rVV10 single point with band energies (12 atoms, 135 k-points, bands at 215 k-points): 45 s on 16 vCPUs (Intel Xeon).", "Together these used 38 vCPU-minutes."]}}